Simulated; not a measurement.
{"material": "amorphous Ta₅₀Ti₂₆Hf₂₄ oxide", "family": "amorphous high-κ oxides", "design": {"base": "Ta", "second": "Ti", "second_percent": 26, "third": "Hf", "third_percent": 24, "fourth": null, "fourth_percent": 0, "nitrogen": 0}, "nominal_atomic_percent": {"Hf": 7.38, "O": 69.23, "Ta": 15.38, "Ti": 8.0}, "method": "One cell of this glass, which learned potentials quenched from the melt and DFT then relaxed. One cell's values scatter about the glass's. Springs kept the hot anions from pairing. So fast a quench leaves more disorder than a real glass has, and the composition may really crystallise or unmix. VASP then calculated the cells in r²SCAN+rVV10 at one k-point, without spin. A cell counts as relaxed if no force is over 0.15 eV/Å. A learned potential proposes how the ions follow a strain or a field, and directions in which it slides are pinned. That can leave one cell's modulus a fifth too high. The moduli are Voigt's averages, an upper bound. Neighbours are counted within 1.32 times the cation's usual distance to its three nearest anions, and their means are over the cations. The mean bond length averages each kind of bond's median. The formation energy is from the elements' crystals and molecules, whose runs had their own cutoff and k-meshes, with no correction. The electrons' responses are plain r²SCAN's. The spectrum is of independent electrons on a finer mesh, with the empty bands raised by HSE06's shift. Tauc's line is fitted where α is 30,000 to 200,000 per cm, and no gap is given where it ends well below the cells' lowest transitions. The index is at 633 nm, from ε∞ in a finite field, with that spectrum's dispersion.", "check_against_measurements": {"summary": "Against measurements on dense films and bulk glasses of oxides and oxynitrides, this method's mean error, and its root-mean-square error in a change, were: density 1% low and 5% (45 cases); Young's modulus 18% low and 21% (29 cases); index 1% high and 3% (34 cases); dielectric constant κ 3% low and 37% (76 cases); Tauc gap 13% low and 23% (31 cases, and 1 with no value). Over amorphous materials of all sorts, they were 1% high and 2% for 50 bond lengths, and 1% high and 13% for 53 coordination numbers. No formation energy or thermal conductivity was compared.", "properties": {"density": {"bar": "met", "least_change_taken_as_resolved": "12%"}, "Young's modulus": {"bar": "missed, with an error in a change of 21% (23% among films), against a bar of 11% and 64% for predicting no change", "least_change_taken_as_resolved": "26%"}, "refractive index": {"bar": "missed, with an error in a change of 4.1% among films, against a bar of 3.5% and 19% for predicting no change", "least_change_taken_as_resolved": "7%"}, "dielectric constant κ": {"bar": "missed, with an error in a change of 37% (45% among films), against a bar of 15% and 90% for predicting no change", "least_change_taken_as_resolved": "57%"}, "Tauc gap": {"bar": "missed, with an error in a change of 23%, against a bar of 9% and 39% for predicting no change", "least_change_taken_as_resolved": "26%"}, "mean bond length": {"bar": "missed, with an error in a change of 2.7% among films, against a bar of 2% and 22% for predicting no change", "least_change_taken_as_resolved": "4%"}, "mean coordination number": {"bar": "missed, with an error in a change of 13% (15% among films), against a bar of 10% and 69% for predicting no change", "least_change_taken_as_resolved": "17%"}}}, "atoms_in_the_cell": {"Hf": 8, "O": 72, "Ta": 16, "Ti": 8}, "density_g_per_cm3": 7.36, "youngs_modulus_gpa": 109.697, "mean_coordination": 5.875, "mean_bond_length_angstrom": 1.995, "formation_energy_ev_per_atom": -3.244, "static_dielectric_constant": 22.205, "refractive_index": 2.192, "tauc_gap_ev": 4.356, "bulk_modulus_gpa": 97.367, "shear_modulus_gpa": 41.798, "electronic_dielectric_constant": 4.595, "hse06_gap_between_levels_at_gamma_ev": 4.111, "failures": [], "structure_from_the_learned_potential": {"cubic_cell_side_angstrom": 11.049, "positions_angstrom": {"Hf": [[10.129, 6.675, 0.497], [3.799, 6.521, 4.755], [4.807, 9.792, 10.267], [9.565, 2.361, 5.702], [8.061, 9.096, 10.787], [10.754, 10.628, 0.833], [6.743, 6.046, 3.314], [5.334, 0.491, 5.014]], "O": [[8.025, 4.997, 8.68], [4.376, 10.147, 3.921], [0.17, 10.645, 9.893], [10.897, 0.876, 5.822], [4.429, 9.95, 1.403], [0.349, 1.388, 1.547], [8.187, 9.089, 6.167], [6.695, 10.054, 9.461], [1.776, 10.092, 6.843], [10.383, 6.543, 9.497], [4.461, 9.25, 8.319], [6.288, 10.896, 6.646], [6.873, 6.201, 5.363], [6.505, 5.683, 1.24], [1.861, 8.708, 3.32], [7.009, 1.816, 8.704], [8.863, 5.746, 3.882], [5.128, 0.812, 10.586], [6.874, 3.935, 2.963], [1.935, 0.241, 4.086], [7.62, 7.92, 3.52], [8.224, 7.003, 10.664], [3.279, 1.15, 1.976], [6.441, 6.818, 8.12], [4.637, 7.58, 6.182], [2.014, 2.38, 10.552], [10.219, 2.372, 9.543], [10.172, 3.208, 4.065], [8.835, 6.528, 6.842], [6.854, 0.043, 1.467], [8.555, 2.17, 2.047], [3.173, 3.736, 2.246], [8.886, 0.051, 10.794], [2.532, 6.328, 3.124], [6.681, 8.649, 1.106], [8.903, 0.452, 7.942], [2.983, 10.476, 9.942], [2.018, 2.676, 5.634], [4.917, 5.097, 3.731], [8.135, 3.655, 6.29], [0.127, 6.408, 2.344], [6.845, 10.298, 3.922], [5.44, 4.267, 6.927], [5.149, 7.524, 3.299], [1.36, 8.323, 8.899], [5.806, 1.469, 3.162], [9.906, 8.672, 0.654], [1.213, 6.613, 0.146], [2.078, 7.304, 5.457], [7.643, 2.842, 10.723], [2.417, 3.716, 7.804], [10.988, 3.376, 7.106], [1.497, 1.177, 8.083], [5.417, 2.768, 1.064], [3.643, 5.692, 0.624], [8.174, 1.273, 4.758], [4.492, 2.426, 8.43], [3.765, 1.031, 6.294], [0.499, 5.301, 4.623], [0.896, 5.892, 7.306], [1.013, 4.588, 9.696], [10.36, 7.95, 4.741], [5.511, 4.492, 9.856], [5.078, 7.706, 10.253], [9.253, 4.883, 1.37], [0.807, 4.014, 1.709], [8.568, 8.673, 8.749], [9.534, 10.628, 2.556], [1.563, 10.122, 1.239], [3.17, 4.85, 5.748], [4.75, 2.676, 4.837], [3.303, 6.363, 8.743]], "Ta": [[4.689, 7.465, 8.006], [1.682, 0.703, 5.92], [2.72, 10.213, 2.729], [4.965, 3.333, 3.02], [8.06, 0.552, 3.005], [3.85, 3.064, 6.671], [1.956, 5.535, 1.581], [1.877, 2.35, 1.315], [7.664, 10.168, 7.684], [8.609, 7.55, 5.194], [7.153, 5.046, 6.957], [1.579, 10.229, 8.789], [0.89, 2.897, 8.828], [5.292, 5.961, 10.938], [1.37, 6.399, 9.007], [5.718, 2.518, 9.821]], "Ti": [[5.992, 9.076, 2.764], [1.282, 4.477, 6.134], [8.674, 6.711, 8.796], [0.941, 7.3, 4.149], [5.218, 0.816, 1.43], [8.673, 1.483, 9.648], [10.258, 4.811, 3.25], [7.867, 3.622, 1.334]]}}, "structure_relaxed_by_dft": {"cubic_cell_side_angstrom": 10.974, "positions_angstrom": {"Hf": [[10.156, 6.653, 0.634], [3.83, 6.46, 4.779], [4.54, 9.863, 10.029], [9.529, 2.378, 5.597], [7.789, 9.084, 10.818], [10.58, 10.59, 0.756], [6.743, 5.922, 3.354], [5.277, 0.431, 4.958]], "O": [[8.055, 4.912, 8.645], [4.41, 10.065, 3.692], [0.015, 10.548, 9.727], [10.779, 0.837, 5.646], [4.251, 9.889, 1.177], [0.309, 1.436, 1.413], [8.111, 9.018, 6.175], [6.501, 9.996, 9.356], [1.636, 9.979, 6.705], [10.256, 6.628, 9.534], [4.034, 9.191, 8.174], [6.188, 10.803, 6.621], [6.844, 6.159, 5.401], [6.667, 5.401, 1.339], [1.891, 8.647, 3.265], [6.927, 1.9, 8.64], [8.827, 5.691, 3.956], [5.159, 0.837, 10.549], [6.937, 3.8, 3.116], [1.978, 0.274, 3.966], [7.612, 7.845, 3.493], [7.877, 6.875, 10.578], [3.307, 1.187, 1.896], [6.307, 6.645, 8.347], [4.737, 7.447, 6.225], [2.013, 2.439, 10.411], [10.151, 2.338, 9.514], [10.127, 3.196, 3.939], [8.756, 6.5, 6.871], [6.785, 10.559, 1.514], [8.398, 2.033, 1.971], [3.38, 3.757, 1.999], [8.672, 0.083, 10.731], [2.555, 6.28, 3.095], [6.446, 8.149, 1.109], [8.819, 0.492, 7.869], [2.795, 10.724, 9.823], [2.0, 2.652, 5.569], [4.92, 4.997, 3.743], [8.069, 3.617, 6.227], [10.944, 6.589, 2.46], [6.825, 10.156, 4.016], [5.405, 4.172, 6.883], [5.146, 7.417, 3.397], [1.344, 8.286, 8.915], [5.871, 1.344, 3.09], [9.65, 8.621, 0.624], [1.29, 6.536, 0.213], [2.138, 7.276, 5.435], [7.663, 2.922, 10.624], [2.369, 3.698, 7.753], [10.88, 3.361, 7.004], [1.389, 1.172, 7.926], [5.593, 2.676, 1.082], [4.112, 6.024, 0.716], [8.113, 1.253, 4.732], [4.403, 2.477, 8.485], [3.716, 0.976, 6.282], [0.569, 5.296, 4.565], [0.798, 5.889, 7.227], [0.844, 4.584, 9.608], [10.344, 7.929, 4.848], [5.575, 4.584, 9.958], [4.939, 7.828, 10.084], [9.306, 4.831, 1.381], [1.027, 4.134, 1.658], [8.424, 8.641, 8.806], [9.511, 10.53, 2.563], [1.444, 10.022, 1.154], [3.169, 4.782, 5.727], [4.735, 2.545, 4.774], [3.169, 6.254, 8.639]], "Ta": [[4.539, 7.399, 8.056], [1.636, 0.679, 5.808], [2.675, 10.146, 2.575], [5.07, 3.252, 2.987], [7.995, 0.473, 3.023], [3.812, 2.995, 6.652], [2.457, 5.543, 1.444], [1.852, 2.411, 1.25], [7.579, 10.118, 7.663], [8.583, 7.492, 5.201], [7.109, 4.976, 6.959], [1.475, 10.185, 8.654], [0.845, 2.883, 8.748], [5.882, 6.249, 10.786], [1.253, 6.367, 8.95], [5.687, 2.627, 9.833]], "Ti": [[6.036, 8.906, 2.82], [1.286, 4.472, 6.088], [8.589, 6.677, 8.766], [0.955, 7.289, 4.132], [5.176, 0.664, 1.419], [8.573, 1.508, 9.556], [10.25, 4.849, 3.212], [7.835, 3.605, 1.338]]}}, "run_times": ["melt and quench on the learned potential PET-MAD-S 1.6 (with VASP's single points, to correct its pressure), 6 runs (101 to 104 atoms): 5,387 to 11,452 s each on 4 vCPUs (AMD EPYC, Intel Xeon).", "r²SCAN+rVV10 relaxation in VASP, 6 runs (101 to 104 atoms): 2,094 to 12,176 s each on 16 vCPUs (AMD EPYC, Intel Xeon).", "r²SCAN response to a field in VASP, 4 runs (101 to 104 atoms): 1,312 to 2,455 s each on 16 vCPUs (AMD EPYC, Intel Xeon).", "r²SCAN+rVV10 force constants in VASP, 4 runs (101 to 104 atoms): 711 to 1,187 s each on 16 vCPUs (AMD EPYC, Intel Xeon).", "r²SCAN+rVV10 elastic constants in VASP, with no result: 1,483 s on 16 vCPUs (AMD EPYC).", "HSE06 levels in VASP, 4 runs (101 to 104 atoms): 214 to 372 s each on 16 vCPUs (AMD EPYC, Intel Xeon).", "r²SCAN optical spectrum in VASP, 4 runs (101 to 104 atoms): 605 to 977 s each on 16 vCPUs (AMD EPYC, Intel Xeon).", "r²SCAN response to a field in VASP (again, by damped steps, as the Born charges had missed their sum rule) (104 atoms): 4,274 s on 16 vCPUs (AMD EPYC).", "r²SCAN+rVV10 elastic constants in VASP, 4 runs (104 atoms): 941 to 1,856 s each on 16 vCPUs (AMD EPYC, Intel Xeon)."]}